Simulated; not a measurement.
{"formula": "PbZrO3", "space_group": "Amm2", "property": "Seebeck coefficient against doping and temperature", "of": {"carriers": "holes"}, "method": {"name": "Boltzmann equation at a constant relaxation time, on HSE06's bands with spin–orbit coupling, as our own script fitted them to its levels and r²SCAN's", "program": "The DFT code and BoltzTraP2 26.3.1"}, "notes": ["BoltzTraP2 interpolated the bands from 312 k-points that symmetry leaves distinct, and misses further points near the edges by about 1 meV.", "Each mass is that of one parabolic band with as many holes and the same conductivity or Seebeck coefficient.", "The values without an axis are for grains of all orientations side by side.", "While one sign of carrier conducts, the coefficient depends on how the relaxation time changes with energy, and not on its length. The second set of values has scattering in proportion to the density of states, which in doped crystals missed measurements by more, nearly always falling short, and sometimes had the wrong sign.", "Doping only moves the Fermi level in the static crystal's bands, which is crude at 10²¹ per cm³. Phonon drag and polarons are left out, and whether the crystal can be so doped or so heated isn't calculated.", "The remaining notes are on the crystal's structure and ground state.", "A real form can lie above another if it is made at high pressure or temperature. DFT can also misrank two forms, as r²SCAN puts rutile above anatase, and hcp Co above bcc.", "The gap in r²SCAN is typically 20 to 30% too narrow, by our tests.", "With spin–orbit coupling a gap in r²SCAN is usually too narrow, so it needn't be nearer the real one than the gap without."], "caution": "Some of these results are doubtful; see the notes after them.", "structure": {"cell": {"a": 4.134, "b": 5.894, "c": 6.024}, "sites": [["Pb", "2a", 0, 0, 0], ["Zr", "2b", 0.5, 0, 0.4408], ["O", "2a", 0, 0, 0.389], ["O", "4e", 0.5, 0.2342, 0.1516]], "relaxed_in": "r²SCAN", "starting_structure": "a calculated one from the Materials Project"}, "values": {"net_doping_per_cm3": [1e+18, 1e+19, 1e+20, 1e+21], "seebeck_coefficient_microvolt_per_K": {"300 K": [442, 247, 88, 53], "600 K": [538, 342, 166, 97], "900 K": [620, 424, 243, 136]}, "seebeck_coefficient_with_scattering_by_density_of_states_microvolt_per_K": {"300 K": [396, 203, 55, -2], "600 K": [478, 281, 102, -7], "900 K": [530, 333, 144, 9]}, "seebeck_coefficient_by_axis_microvolt_per_K": {"a": {"300 K": [442, 247, 86, 39], "600 K": [531, 334, 155, 76], "900 K": [601, 404, 220, 112]}, "b": {"300 K": [442, 248, 91, 68], "600 K": [549, 354, 183, 119], "900 K": [650, 454, 275, 161]}, "c": {"300 K": [440, 247, 91, 58], "600 K": [544, 348, 175, 102], "900 K": [632, 436, 255, 140]}}, "conductivity_over_relaxation_time_1e18_per_ohm_m_s": {"300 K": [0.044, 0.44, 4.2, 31], "600 K": [0.042, 0.42, 4.0, 30], "900 K": [0.038, 0.38, 3.6, 28]}, "conductivity_over_relaxation_time_by_axis_1e18_per_ohm_m_s": {"a": {"300 K": [0.073, 0.74, 7.0, 38], "600 K": [0.068, 0.68, 6.3, 37], "900 K": [0.058, 0.58, 5.4, 34]}, "b": {"300 K": [0.028, 0.28, 2.7, 29], "600 K": [0.028, 0.28, 2.7, 28], "900 K": [0.027, 0.27, 2.7, 27]}, "c": {"300 K": [0.031, 0.31, 3.0, 27], "600 K": [0.03, 0.3, 2.9, 26], "900 K": [0.028, 0.28, 2.8, 24]}}, "fermi_level_below_the_valence_band_top_eV": {"300 K": [-0.07, 0.0, 0.11, 0.36], "600 K": [-0.19, -0.07, 0.08, 0.34], "900 K": [-0.35, -0.17, 0.03, 0.31]}, "conductivity_mass_in_electron_masses": {"300 K": [0.64, 0.63, 0.66, 0.9], "600 K": [0.67, 0.67, 0.71, 0.93], "900 K": [0.74, 0.75, 0.78, 0.99]}, "seebeck_mass_in_electron_masses": {"300 K": [0.67, 0.66, 0.67, 1.8], "600 K": [0.71, 0.71, 0.77, 1.7], "900 K": [0.89, 0.9, 0.99, 1.8]}, "highest_power_factor_over_relaxation_time_1e10_W_per_m_K2_s": {"300 K": 8.9, "600 K": 28, "900 K": 52}, "doping_at_that_power_factor_per_cm3": {"300 K": 1e+21, "600 K": 1e+21, "900 K": 1e+21}, "seebeck_coefficient_at_that_power_factor_microvolt_per_K": {"300 K": 53, "600 K": 97, "900 K": 136}, "with_a_coefficient_of_at_least_100_microvolt_per_K": {"highest_power_factor_over_relaxation_time_1e10_W_per_m_K2_s": {"300 K": 3.5, "600 K": 27}, "doping_at_that_power_factor_per_cm3": {"300 K": 4e+19, "600 K": 9e+20}, "seebeck_coefficient_at_that_power_factor_microvolt_per_K": {"300 K": 134, "600 K": 100}}, "gap_of_these_bands_eV": 3.42}, "ground_state": {"method": "r²SCAN", "program": "dft", "energy_above_hull_meV_per_atom": 41, "magnetic_order": "none"}, "notes_on_the_results": {"notes": ["The bands are r²SCAN's, corrected by a fit to HSE06's own levels at 72 k-points. Near the edges the fit misses a point that is left out of it by about 2 meV, on average.", "The bands have a gap of 3.42 eV, against a gap of 2.84 eV in r²SCAN with spin–orbit coupling.", "Within 0.3 eV of their top, the valence bands have maxima at the zone-boundary point k = (0.5, 0, 0) (one valley) and at the zone-boundary point k = (0, 0.5, 0.5) (2 valleys, with one spin, 0.30 eV lower). Here k is in the reciprocal axes of the conventional cell. Valleys with a barrier of under 15 meV between them count as one. Where the coupling parts the spins, a valley that is named for a point may lie beside it.", "The highest power factor is sought among the dopings of 10¹⁷ to 10²¹ per cm³ that give the coefficient the carriers' own sign, and leave the Fermi level within 0.5 eV of the gap. At 300, 600 and 900 K it is still rising at one of those limits. At 300 and 600 K its coefficient is under 100 μV/K in size, so the carriers' own conduction of heat would leave a poor thermoelectric.", "The remaining notes are on the crystal's structure and ground state.", "Another structure of this formula, a measured one (COD 2003071) in space group Pbam, lies 8 meV per atom below the crystal."], "on_the_method": {"known_error": "In our only tests with gaps over 1 eV in r²SCAN, on three oxides and TiCoSb, whose gaps reach 2.2 eV, it fell short of all 14 measured coefficients, typically by a third."}}, "run_times": {"this_property": ["r²SCAN+SOC single point with band energies, 3 runs (5 atoms, 128 k-points): from 8 s (bands at 96 k-points) to 10 s (bands at 104 k-points) on 16 vCPUs (AMD EPYC), summing to 26 s.", "r²SCAN+SOC single point with band energies, 2 runs (5 atoms, 128 k-points): 8 s (bands at 24 k-points) and 9 s (bands at 14 k-points) on 4 vCPUs (AMD EPYC).", "Gaussian-process model of a hybrid's correction to the bands, 3 runs: 1 s each on 4 vCPUs, summing to 3 s.", "HSE06+SOC single point with band energies, 2 runs (5 atoms, 105 k-points, light settings): 50 s (bands at 20 k-points) and 53 s (bands at 28 k-points) on 16 vCPUs (AMD EPYC).", "BoltzTraP2, band interpolation and Boltzmann transport (5 atoms, 8 bands, 312 irreducible k-points): 8 s on 4 vCPUs (AMD EPYC).", "BoltzTraP2, band interpolation and search for valleys (5 atoms, 8 bands, 312 irreducible k-points): 4 s on 4 vCPUs (AMD EPYC).", "Together these used 37 vCPU-minutes."]}}